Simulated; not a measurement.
{"formula": "Ba2Al2O5", "space_group": "Imma", "property": "large polarons", "method": {"name": "r²SCAN, by Fröhlich's model and Feynman's solution of it, from the band masses, the Born charges and the vibrations at Γ", "program": "dft", "known_error": "In our tests on six simple semiconductors and halides, the electrons' coupling lay within 20% of the value that follows from measurements in five (listed by Devreese, arXiv:cond-mat/0004497) and was half of it in CuCl (whose measured phonon we took from memory), and holes, edges of d or f bands and compounds of Pb, Bi or Po weren't tested."}, "notes": ["Masses are in electron masses, at the polar phonons' energy from each band edge, and α is the Fröhlich coupling. The model leaves out short-range forces, which can trap a carrier whatever its α.", "Here k is in the reciprocal vectors of the cell that is given.", "The remaining notes are on the crystal's structure and ground state.", "The gap in r²SCAN is typically 20 to 30% too narrow, by our tests."], "caution": "Some of these results are doubtful; see the notes after them.", "values": {"electron_frohlich_coupling": null, "electron_polaron_binding_meV": null, "electron_polaron_mass_m_e": null, "hole_frohlich_coupling": null, "hole_polaron_binding_meV": null, "hole_polaron_mass_m_e": null, "mean_longitudinal_polar_phonon_meV": null}, "structure": {"cell": {"a": 5.687, "b": 14.811, "c": 5.812}, "sites": [["Ba", "8h", 0, 0.1184, 0.5072], ["Al", "4a", 0, 0, 0], ["Al", "4e", 0, 0.25, 0.0748], ["O", "4c", 0.25, 0.25, 0.25], ["O", "8g", 0.25, 0.0063, 0.25], ["O", "8h", 0, 0.1399, 0.9576]], "relaxed_in": "r²SCAN", "starting_structure": "a guess, made by putting other elements into a known structure and scaling its cell"}, "ground_state": {"method": "r²SCAN", "program": "dft", "energy_above_hull_meV_per_atom": 141, "magnetic_order": "none"}, "notes_on_the_results": {"notes": ["A vibration at Γ is imaginary, at 87i cm⁻¹, so the crystal would distort. That vibration's kinetic energy is 100% O.", "ε∞ is 3.71. What follows is for the undistorted crystal, and leaves out any vibration that stays imaginary with the long wave's own field. By the others, 1/ε∞ − 1/ε₀, as a mean over directions, is 0.226. The longitudinal polar modes that screen most lie between 36 and 100 meV. Of all this, only ε∞ counts as a value.", "Electrons, at Γ: the conductivity mass is 0.48, and α uses ⟨√m⟩² = 0.48. Summed over the polar modes, α is 2.41, and with a mean phonon of 60 meV the length √(ħ/2mω) is 11.4 Å. The polaron is bound by 150 meV, and its mass is 0.78. None of these numbers for the electrons counts as a value, since the crystal would distort.", "Holes, at Γ: the conductivity mass is 2.1, and α uses ⟨√m⟩² = 2.8. Summed over the polar modes, α is 5.84, and with a mean phonon of 59 meV the length √(ħ/2mω) is 4.8 Å. The polaron is bound by 387 meV, and its mass is 62. With the band's anisotropy, the coupling is taken to add to the polaron's mass as α = 7.92 would in a round band. By direction and band, the masses run from about 1.1 to 18 or more, so one mass stands for them only roughly. The polaron's binding and mass are unsure, since so strongly coupled a carrier may well trap itself and hop, which a large polaron's model doesn't describe. Another valley at a point near k = (0.34, 0, 0.4), 0.15 eV further from the gap, is left out. None of these numbers for the holes counts as a value, since the crystal would distort.", "The remaining notes are on the crystal's structure and ground state.", "The crystal's relaxation began in space group Ima2 with 18 atoms in the primitive cell, and ended within 0.03 Å of the higher symmetry of space group Imma."]}, "run_times": {"this_property": ["r²SCAN DFPT Γ-point phonons, permittivity and Born charges with their ground state (18 atoms, 36 k-points, further k-points of its own for the field's response): 25 s on 16 vCPUs (AMD EPYC).", "r²SCAN single point with band energies (18 atoms, 36 k-points, bands at 56 k-points): 8 s on 16 vCPUs (AMD EPYC).", "r²SCAN single point with band energies, 3 runs (18 atoms, 36 k-points): from 8 s (bands at 10 k-points) to 11 s (bands at 15 k-points) on 4 vCPUs (AMD EPYC), summing to 27 s.", "Together these used 11 vCPU-minutes."]}}